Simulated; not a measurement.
{"material": "amorphous SiO₂/largely crystalline HfO₂ with an oxide layer of 75% Ag and 25% Be", "family": "dipole layers between amorphous silica and largely crystalline hafnia", "design": {"dopant": "Be", "codopant": "Ag", "share": 75}, "added_cations_1e14_per_cm2": {"Ag": 5.44, "Be": 1.81}, "method": "Learned potentials made this structure. NEP89 quenched the two films, and PET-MAD relaxed them, and then, with every mass set to 25 u, melted the middle of the stack at 5000 K, held it at 3200 K for 4.5 ps, cooled it to 1400 K in 9 ps and then to 100 K, and relaxed it. r²SCAN at 500 eV (PAW, Γ point, dipole correction) then relaxed it for up to 12 steps, towards 0.12 eV/Å. Atoms tagged 0 stayed where the potentials put them, and those tagged 2 moved as one body. The undoped stacks' and crystalline oxides' values were calculated beforehand in the DFT code, with the same PAW files. A threshold shift is the vacuum step of a blank, which is the same stack with a layer of HfO₂, less this stack's.", "check_against_measurements": "This method missed its check: for six elements, differences between mean shifts were 0.32 V off, where 0.25 was allowed and predicting no change gives 0.44. That supports a large change's direction, and not its size. The other quantities are unchecked. No measured shift was compared for Ag. No measured shift was compared for Be.", "limits": "There is no silicon channel, gate metal or fixed charge, and the layer was put at the interface by hand. The potentials have no explicit long-range electrostatics. PET-MAD's energies favour large dipoles more than r²SCAN's do, so it probably exaggerates differences between layers. The slab's free faces can set its gap. The melt's height is fixed by an assumed volume for each oxide, which the added thickness mostly repeats.", "note": "This is one small glass. Its step scatters from glass to glass by 0.6 to 1.2 V, depending on the layer, so only the mean of many is a prediction. A state's shares are as the DFT code divides it among the atoms, and another division would give other shares.", "zero_of_the_shifts": "The blank only adds HfO₂ to HfO₂, which should shift nothing, yet its vacuum step lies 0.26 ± 0.05 V from that of the stack with no layer, for an unknown cause. So the zero of these shifts is unsure by about that much, and those from the blank were mostly more negative than the measured ones.", "threshold_shift_of_all_cells_V": {"mean": -0.872, "standard_error": 0.078, "cells": 122, "mean_from_the_stack_with_no_layer": -0.612}, "r2SCAN": {"vacuum_step_hafnia_less_silica_eV": -0.844, "slab_gap_eV": 2.837, "highest_filled_state_shares": {"O": 0.35, "Si": 0.01, "Hf": 0.03, "Ag": 0.61, "Be": 0.0}, "lowest_empty_state_shares": {"O": 0.5, "Si": 0.05, "Hf": 0.05, "Ag": 0.39, "Be": 0.01}, "threshold_shift_V": -0.451, "largest_force_left_eV_per_angstrom": 0.238, "dopants": {"Ag": {"effective_coordination_number": 3.89, "oxygen_bond_angstrom": 2.37, "share_of_its_oxygens_on_Si": 0.54, "share_of_its_oxygens_on_Hf": 0.58}, "Be": {"effective_coordination_number": 3.31, "oxygen_bond_angstrom": 1.589, "share_of_its_oxygens_on_Si": 0.57, "share_of_its_oxygens_on_Hf": 0.43}}, "Si_O_Si_bridges": 43, "oxygens_on_one_Si": 10, "O_O_bonds": 0}, "structure_from_the_learned_potentials": {"cell_angstrom": [10.5, 10.5, 28.0], "elements": "O O Si O O O O Si O O O Si O O O Si O Si Si O O O O O O O Si O Si Si O O O Si O O Si O Si O Si O O O O Si O O Si O Si O O O O Si O O Si O O Si Si O O Si Si O Si Si O O O O Hf O O O O O O O O O Hf Hf O Hf Hf O O Hf O Hf O O O Hf O Hf Hf O O O O O O Hf Hf O O O Hf Hf O O Hf O Hf O O Hf O O O Hf O O O O Hf Hf O Hf O O O Hf O O O O Hf Hf Ag Be O Ag Ag O Ag O Ag Ag O O Be", "tags": "1000100110000110010010110010011010101111100110011111001110000100111100112212111222122212111221121121212122212211121212112222122111122211211121211111111111111", "positions_angstrom": [[6.434, 9.05, 9.751], [10.329, 9.98, 5.293], [3.38, 1.358, 5.996], [6.757, 5.049, 8.19], [0.973, 9.427, 9.602], [6.169, 8.656, 5.493], [4.841, 9.188, 7.675], [3.73, 9.175, 11.59], [9.185, 4.978, 14.804], [3.032, 5.545, 5.068], [8.821, 7.913, 5.369], [7.364, 7.682, 6.036], [7.902, 3.769, 6.221], [8.185, 7.126, 10.092], [3.338, 1.861, 10.209], [0.332, 0.782, 6.111], [10.494, 8.426, 7.401], [4.312, 2.051, 8.928], [10.331, 9.633, 8.49], [9.469, 2.91, 8.217], [9.511, 4.909, 10.422], [4.723, 3.605, 8.817], [5.018, 6.128, 9.908], [5.479, 0.91, 9.12], [10.488, 4.592, 6.513], [1.016, 7.548, 5.102], [10.201, 3.642, 9.536], [3.54, 8.05, 5.73], [9.413, 3.357, 6.656], [7.56, 8.85, 15.419], [10.068, 2.151, 13.145], [0.295, 0.471, 7.715], [0.057, 2.406, 10.545], [10.304, 8.426, 5.771], [8.406, 10.103, 14.822], [1.853, 0.997, 5.676], [0.757, 9.044, 11.136], [5.953, 8.978, 15.218], [3.502, 1.649, 11.794], [6.741, 3.857, 13.303], [0.4, 1.555, 11.936], [9.912, 2.078, 5.789], [6.963, 6.157, 5.732], [6.325, 4.023, 10.759], [0.97, 4.483, 8.983], [3.625, 4.202, 5.834], [1.872, 6.428, 7.233], [2.154, 8.885, 11.934], [7.736, 8.351, 9.132], [3.86, 9.459, 10.007], [5.701, 4.774, 9.414], [0.079, 10.407, 11.803], [3.558, 1.579, 7.603], [3.666, 2.724, 5.144], [4.53, 2.739, 12.388], [5.157, 9.802, 9.114], [4.109, 0.166, 12.249], [4.324, 0.111, 5.529], [2.386, 6.914, 5.75], [5.187, 4.408, 6.201], [7.48, 7.823, 7.636], [9.313, 6.468, 11.036], [4.714, 9.126, 6.074], [2.556, 3.998, 7.057], [0.001, 7.596, 11.161], [9.207, 6.467, 14.181], [5.558, 4.021, 12.228], [1.983, 1.705, 12.346], [6.7, 4.818, 6.578], [1.29, 4.928, 7.469], [8.867, 6.256, 12.573], [8.866, 9.536, 9.141], [6.252, 5.648, 22.868], [1.002, 8.402, 21.107], [1.021, 2.447, 18.898], [0.994, 5.674, 20.916], [2.772, 5.545, 15.502], [9.696, 1.157, 18.386], [8.04, 7.413, 14.812], [4.506, 8.404, 21.096], [4.504, 0.429, 20.911], [6.252, 0.398, 22.863], [0.837, 0.344, 16.057], [2.75, 5.65, 22.862], [9.755, 9.522, 21.405], [8.0, 1.685, 22.5], [2.983, 8.592, 15.301], [8.001, 6.934, 22.498], [2.449, 9.992, 17.264], [4.123, 6.018, 18.1], [2.667, 8.663, 19.243], [4.502, 1.687, 22.494], [4.501, 3.153, 21.105], [4.653, 7.854, 18.933], [6.617, 3.719, 19.25], [9.752, 8.087, 22.932], [8.123, 9.034, 16.996], [9.416, 0.432, 16.478], [6.25, 8.089, 22.919], [2.705, 4.63, 17.358], [4.502, 6.939, 22.489], [4.48, 3.497, 17.2], [6.25, 2.839, 22.929], [1.406, 6.186, 17.623], [0.998, 3.15, 21.104], [9.749, 5.645, 22.868], [8.008, 8.399, 21.107], [0.715, 7.606, 18.982], [9.747, 4.269, 21.398], [9.748, 2.837, 22.925], [4.322, 8.881, 17.354], [9.665, 3.507, 19.306], [8.108, 2.101, 19.23], [2.748, 4.27, 21.398], [9.44, 6.702, 18.61], [2.755, 8.088, 22.919], [5.876, 4.959, 17.945], [9.755, 0.396, 22.877], [7.709, 3.503, 15.052], [2.443, 3.905, 19.277], [2.749, 2.838, 22.925], [2.755, 9.521, 21.394], [8.007, 0.423, 20.92], [4.503, 5.674, 20.912], [0.949, 8.559, 17.204], [1.0, 1.685, 22.497], [2.756, 0.397, 22.861], [6.261, 9.115, 19.366], [4.607, 7.943, 12.054], [9.79, 9.091, 19.362], [5.26, 1.701, 16.836], [6.252, 4.27, 21.399], [7.998, 3.146, 21.105], [0.999, 6.936, 22.496], [8.937, 2.253, 15.962], [6.855, 1.286, 17.937], [7.999, 5.673, 20.916], [1.67, 7.17, 15.764], [6.511, 6.784, 18.475], [6.928, 4.705, 16.344], [0.997, 0.427, 20.916], [6.231, 2.084, 15.241], [6.258, 9.522, 21.394], [8.038, 8.12, 18.816], [9.524, 4.865, 17.318], [4.806, 6.55, 11.369], [0.157, 7.168, 14.441], [4.47, 6.726, 14.309], [8.652, 3.552, 12.21], [3.982, 0.381, 16.09], [0.693, 2.802, 14.984], [4.791, 5.41, 12.426], [0.794, 9.772, 14.107], [5.879, 0.43, 13.763], [2.318, 0.998, 18.463], [1.208, 3.279, 17.087], [4.491, 9.251, 15.821]]}, "structure_after_r2SCAN": {"cell_angstrom": [10.5, 10.5, 28.0], "elements": "O O Si O O O O Si O O O Si O O O Si O Si Si O O O O O O O Si O Si Si O O O Si O O Si O Si O Si O O O O Si O O Si O Si O O O O Si O O Si O O Si Si O O Si Si O Si Si O O O O Hf O O O O O O O O O Hf Hf O Hf Hf O O Hf O Hf O O O Hf O Hf Hf O O O O O O Hf Hf O O O Hf Hf O O Hf O Hf O O Hf O O O Hf O O O O Hf Hf O Hf O O O Hf O O O O Hf Hf Ag Be O Ag Ag O Ag O Ag Ag O O Be", "tags": "1000100110000110010010110010011010101111100110011111001110000100111100112212111222122212111221121121212122212211121212112222122111122211211121211111111111111", "positions_angstrom": [[6.409, 9.055, 9.754], [10.329, 9.98, 5.293], [3.38, 1.358, 5.996], [6.757, 5.049, 8.19], [0.901, 9.297, 9.634], [6.169, 8.656, 5.493], [4.841, 9.188, 7.675], [3.631, 9.147, 11.548], [8.563, 4.671, 14.798], [3.032, 5.545, 5.068], [8.821, 7.913, 5.369], [7.364, 7.682, 6.036], [7.902, 3.769, 6.221], [8.159, 7.144, 10.087], [3.233, 1.835, 10.152], [0.332, 0.782, 6.111], [10.494, 8.426, 7.401], [4.283, 2.056, 8.936], [10.331, 9.633, 8.49], [9.469, 2.91, 8.217], [9.476, 4.911, 10.45], [4.723, 3.605, 8.817], [5.022, 6.127, 9.926], [5.435, 0.906, 9.168], [10.488, 4.592, 6.513], [1.016, 7.548, 5.102], [10.171, 3.655, 9.554], [3.54, 8.05, 5.73], [9.413, 3.357, 6.656], [6.901, 8.444, 15.529], [9.973, 2.085, 13.126], [0.295, 0.471, 7.715], [0.025, 2.411, 10.547], [10.304, 8.426, 5.771], [7.729, 9.708, 14.905], [1.853, 0.997, 5.676], [0.628, 9.006, 11.191], [5.308, 8.628, 15.403], [3.387, 1.592, 11.732], [6.532, 3.58, 13.293], [0.272, 1.481, 11.905], [9.912, 2.078, 5.789], [6.963, 6.157, 5.732], [6.271, 3.996, 10.768], [0.944, 4.494, 8.983], [3.625, 4.202, 5.834], [1.872, 6.428, 7.233], [2.059, 8.929, 11.944], [7.719, 8.37, 9.129], [3.794, 9.437, 9.967], [5.694, 4.777, 9.418], [-0.104, 10.379, 11.718], [3.558, 1.579, 7.603], [3.666, 2.724, 5.144], [4.297, 2.774, 12.304], [5.122, 9.794, 9.126], [4.054, 0.14, 12.197], [4.324, 0.111, 5.529], [2.386, 6.914, 5.75], [5.187, 4.408, 6.201], [7.48, 7.823, 7.636], [9.19, 6.439, 11.107], [4.714, 9.126, 6.074], [2.556, 3.998, 7.057], [-0.116, 7.552, 11.334], [8.633, 6.184, 14.236], [5.437, 3.946, 12.195], [1.875, 1.528, 12.308], [6.7, 4.818, 6.578], [1.29, 4.928, 7.469], [8.546, 6.146, 12.568], [8.837, 9.564, 9.092], [5.512, 5.162, 23.013], [0.262, 7.916, 21.253], [0.284, 2.062, 19.032], [0.254, 5.189, 21.061], [2.066, 5.177, 15.642], [8.95, 0.762, 18.402], [7.378, 7.045, 14.823], [3.766, 7.918, 21.241], [3.765, -0.057, 21.056], [5.513, -0.088, 23.009], [0.292, -0.051, 16.16], [2.01, 5.164, 23.007], [9.015, 9.036, 21.55], [7.261, 1.199, 22.646], [2.373, 8.221, 15.356], [7.261, 6.448, 22.643], [1.8, 9.621, 17.47], [3.452, 5.586, 18.26], [1.966, 8.282, 19.398], [3.762, 1.201, 22.64], [3.761, 2.667, 21.25], [3.957, 7.422, 19.067], [5.854, 3.29, 19.425], [9.012, 7.601, 23.078], [7.524, 8.59, 17.078], [8.872, -0.008, 16.504], [5.51, 7.604, 23.065], [2.025, 4.256, 17.524], [3.762, 6.453, 22.634], [3.806, 3.138, 17.238], [5.51, 2.354, 23.074], [0.773, 5.846, 17.779], [0.258, 2.664, 21.25], [9.009, 5.159, 23.013], [7.268, 7.913, 21.253], [0.008, 7.23, 19.117], [9.007, 3.783, 21.543], [9.009, 2.352, 23.071], [3.605, 8.432, 17.476], [8.913, 3.046, 19.461], [7.376, 1.651, 19.346], [2.009, 3.784, 21.543], [8.755, 6.3, 18.752], [2.015, 7.603, 23.064], [5.221, 4.52, 18.079], [9.016, -0.089, 23.022], [7.188, 3.134, 15.135], [1.733, 3.477, 19.411], [2.01, 2.353, 23.07], [2.015, 9.036, 21.539], [7.268, -0.062, 21.065], [3.763, 5.188, 21.058], [0.276, 8.224, 17.355], [0.26, 1.2, 22.642], [2.017, -0.088, 23.007], [5.552, 8.68, 19.493], [4.488, 7.918, 12.023], [9.06, 8.69, 19.498], [4.631, 1.387, 16.751], [5.512, 3.785, 21.544], [7.259, 2.66, 21.25], [0.259, 6.45, 22.642], [8.421, 1.764, 15.806], [6.151, 0.997, 17.935], [7.26, 5.188, 21.061], [1.03, 6.868, 15.913], [5.823, 6.361, 18.584], [6.464, 4.145, 16.63], [0.258, -0.059, 21.061], [5.579, 1.829, 15.159], [5.519, 9.036, 21.539], [7.335, 7.707, 18.919], [8.906, 4.484, 17.405], [4.774, 6.546, 11.386], [-0.458, 6.86, 14.643], [3.53, 5.871, 14.192], [8.553, 3.523, 12.274], [3.312, 0.006, 16.208], [0.263, 2.427, 15.113], [4.749, 5.384, 12.424], [1.711, 10.398, 14.288], [5.901, 0.054, 13.696], [1.569, 0.605, 18.656], [0.483, 2.926, 17.232], [3.837, 8.795, 15.941]]}, "run_times": ["melt and quench of 2 cells with the learned potential PET-MAD, 64 runs (157 atoms): 2,013 to 5,368 s each on 4 vCPUs (AMD EPYC, Intel Xeon).", "r²SCAN relaxation, 124 runs (157 atoms): 107 to 749 s each on 16 vCPUs (AMD EPYC, Intel Xeon).", "HSE06 single point, 4 runs (157 atoms): 592 to 692 s each on 16 vCPUs (AMD EPYC)."]}